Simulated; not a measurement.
{"material": "amorphous Tm₀.₇Al₀.₃O₀.₉₁N₀.₃₉ on GaN", "family": "amorphous insulators on GaN and silicon carbide", "design": {"channel": "GaN", "host": "Tm", "guest": "Al", "share": 0.3, "nitrogen": 0.3}, "what": "one cell of amorphous Tm₀.₇Al₀.₃O₀.₉₁N₀.₃₉", "formula": "Al14Tm32N18O42", "method": "Quenched from the melt with the learned potential PET-MAD, which also gave the vibrations, and relaxed with its cell in r²SCAN (our DFT code). The gap with vibrations is from one snapshot, so its difference from the gap at rest is noisy. A gap is at Γ. It passes over one filled level for every 20 anions, and up to as many empty ones that are spread over fewer than ten atoms. The optical permittivity is from r²SCAN in VASP.", "check_against_measurements": {"summary": "Barriers for holes were compared with 18 photoemission values from three groups, mostly of simple oxides on GaN. A change of insulator within one group's values was 0.63 eV off, against 1.03 eV for predicting no change, but among the metal oxides alone it was hardly better than predicting no change. Barriers for electrons failed the same check (1.6 eV off, no better than no change), and oxynitrides, the interface's own dipole and the other properties are unchecked.", "properties": {"barrier for holes": {"bar": "missed, with an error in a change of 0.63 eV, where 0.5 was allowed and predicting no change gives 1.03", "least_change_taken_as_resolved": "0.65 eV"}}, "failed": {"barrier for electrons": "an error in a change of 1.63 eV, against a bar of 0.50 and 1.60 for predicting no change"}}, "known_limit": "Against 12 measured cases on GaN and SiC, ten of this method's conduction edges were within about 0.8 eV, as often high as low. MgO's was about 3 eV too low, and that of an oxide of Al and Ti 1.5 eV too high. So a change in the barrier for electrons between insulators was no better than predicting none. Where our DFT code holds a lanthanide's 4f shell in the core, it uses pslibrary's PAW files with an added f projector. That projector was set by agreement with VASP, so a repeat in VASP isn't wholly independent.", "caveats": ["The learned potential treated Tm as Lu. DFT has Tm with its 4f shell in the core, so the edges leave out any 4f levels.", "By our own rule, a cell is partly crystallised if its cations' strongest Bragg peak is over half a perfect crystal's. Glassy ones have 0.15 to 0.4 of it, and some lie between.", "The hybrid's gaps of these glasses can miss those of real films by about 2 eV either way. Silica's is 9.9 eV against a measured 8.9 (Afanas'ev and Stesmans, 2000), and MgO's barriers on GaN are 2.3 eV for holes and 0.1 for electrons, against a measured 1.2 and 2.8 (Supardan and colleagues, 2019)."], "quench_ps": 14.1, "partly_crystallised": false, "density_g_cm3": 7.715, "optical_permittivity_zz": 4.172, "gap_ev": {"r2scan": 2.975, "hse06": 3.733, "dielectric_dependent_pbe0": 4.378, "dielectric_dependent_pbe0_with_vibrations": 4.22}, "cations": {"Al": {"anions_around": 4.071, "median_bond_angstrom": 1.817}, "Tm": {"anions_around": 5.969, "median_bond_angstrom": 2.267}}, "largest_force_left_ev_angstrom": 0.015, "structure_from_learned_potential": {"lattice_angstrom": [[11.28, 0.0, 0.0], [0.0, 11.28, 0.0], [0.0, 0.0, 11.28]], "sites_fractional": [["O", 0.713, 0.5178, 0.8567], ["O", 0.7366, 0.4126, 0.3931], ["O", 0.8158, 0.9676, 0.884], ["Tm", 0.9822, 0.9322, 0.9819], ["N", 0.6439, 0.1565, 0.129], ["O", 0.1438, 0.0618, 0.5454], ["Tm", 0.4417, 0.7677, 0.9413], ["Tm", 0.2486, 0.0304, 0.0446], ["Tm", 0.7053, 0.8367, 0.9408], ["O", 0.8631, 0.0929, 0.6709], ["Tm", 0.6213, 0.4912, 0.0285], ["O", 0.0057, 0.5251, 0.2582], ["N", 0.8009, 0.4669, 0.1095], ["Tm", 0.3007, 0.7218, 0.3963], ["Tm", 0.1078, 0.4526, 0.4031], ["O", 0.3467, 0.1392, 0.7643], ["Al", 0.6945, 0.077, 0.6627], ["Tm", 0.1884, 0.5409, 0.9066], ["O", 0.1938, 0.8819, 0.3907], ["O", 0.4065, 0.5468, 0.5856], ["Al", 0.4999, 0.2445, 0.1121], ["Al", 0.3911, 0.6807, 0.667], ["Tm", 0.3725, 0.5436, 0.1648], ["Tm", 0.3734, 0.3098, 0.8798], ["N", 0.5299, 0.3964, 0.1885], ["N", 0.2568, 0.7178, 0.9689], ["Tm", 0.3081, 0.0242, 0.3232], ["O", 0.0702, 0.2202, 0.7038], ["O", 0.4658, 0.3423, 0.7033], ["N", 0.0397, 0.3016, 0.128], ["Al", 0.1219, 0.2211, 0.552], ["O", 0.8985, 0.2391, 0.8975], ["O", 0.9994, 0.583, 0.7747], ["O", 0.7264, 0.9193, 0.6058], ["Tm", 0.7209, 0.3268, 0.2208], ["N", 0.6477, 0.1795, 0.5439], ["Al", 0.2493, 0.7892, 0.1184], ["N", 0.5427, 0.9442, 0.9286], ["O", 0.8366, 0.3359, 0.6766], ["Al", 0.0678, 0.9396, 0.4664], ["N", 0.427, 0.1811, 0.2615], ["O", 0.409, 0.7788, 0.5454], ["O", 0.6768, 0.8784, 0.1226], ["Tm", 0.4491, 0.1851, 0.5923], ["Tm", 0.7468, 0.1311, 0.9606], ["Al", 0.4274, 0.3333, 0.3163], ["Al", 0.6493, 0.6313, 0.7561], ["N", 0.3611, 0.9025, 0.1607], ["O", 0.4836, 0.3518, 0.4567], ["N", 0.5078, 0.6958, 0.7806], ["Tm", 0.0794, 0.6737, 0.6086], ["O", 0.5286, 0.0201, 0.6865], ["Tm", 0.8205, 0.2658, 0.4891], ["Tm", 0.0166, 0.7048, 0.1671], ["O", 0.532, 0.6568, 0.0736], ["O", 0.7938, 0.176, 0.3214], ["Tm", 0.6051, 0.755, 0.2594], ["Tm", 0.8618, 0.5177, 0.6607], ["N", 0.982, 0.832, 0.554], ["O", 0.3089, 0.9307, 0.852], ["O", 0.243, 0.7068, 0.7226], ["O", 0.5579, 0.3383, 0.9367], ["Tm", 0.5919, 0.1196, 0.3672], ["Al", 0.9958, 0.1952, 0.0138], ["O", 0.0306, 0.5527, 0.028], ["O", 0.1073, 0.1064, 0.9404], ["O", 0.6928, 0.6776, 0.4139], ["O", 0.877, 0.748, 0.2824], ["Tm", 0.8446, 0.5688, 0.358], ["O", 0.9469, 0.9858, 0.3625], ["Al", 0.3384, 0.4162, 0.6363], ["Tm", 0.8919, 0.898, 0.7114], ["N", 0.0677, 0.891, 0.8087], ["Tm", 0.8821, 0.6028, 0.9232], ["O", 0.1941, 0.6025, 0.4806], ["O", 0.4362, 0.042, 0.4635], ["O", 0.2631, 0.4373, 0.7698], ["Tm", 0.5446, 0.9028, 0.537], ["Tm", 0.5219, 0.0014, 0.1073], ["O", 0.8896, 0.7635, 0.0191], ["N", 0.6427, 0.9303, 0.3556], ["Tm", 0.1661, 0.0595, 0.7549], ["N", 0.9571, 0.5448, 0.5087], ["Tm", 0.8201, 0.844, 0.4433], ["O", 0.2594, 0.3036, 0.5544], ["O", 0.2873, 0.4083, 0.2873], ["O", 0.4623, 0.6372, 0.3251], ["O", 0.7777, 0.7248, 0.7858], ["O", 0.1124, 0.8671, 0.1051], ["Tm", 0.0046, 0.159, 0.2751], ["Al", 0.2037, 0.808, 0.8382], ["Tm", 0.6442, 0.3483, 0.7572], ["Al", 0.4439, 0.0195, 0.8205], ["O", 0.673, 0.1684, 0.7941], ["Al", 0.9663, 0.4442, 0.1264], ["N", 0.0241, 0.2724, 0.4351], ["Tm", 0.7915, 0.0015, 0.2219], ["O", 0.6698, 0.5336, 0.6333], ["N", 0.3794, 0.1664, 0.0239], ["O", 0.2245, 0.672, 0.2179], ["Tm", 0.2377, 0.2907, 0.1425], ["Al", 0.9198, 0.2198, 0.7442], ["O", 0.1794, 0.1081, 0.2089], ["Tm", 0.5631, 0.5257, 0.468], ["N", 0.9068, 0.0814, 0.0929], ["N", 0.2972, 0.4309, 0.0222]]}, "structure_after_r2scan": {"lattice_angstrom": [[11.137, 0.074, -0.038], [0.074, 11.261, -0.022], [-0.038, -0.022, 11.511]], "sites_fractional": [["O", 0.7123, 0.5201, 0.8589], ["O", 0.7367, 0.413, 0.3923], ["O", 0.813, 0.964, 0.8803], ["Tm", 0.9812, 0.9331, 0.9793], ["N", 0.6415, 0.1539, 0.1334], ["O", 0.1432, 0.0607, 0.5523], ["Tm", 0.4397, 0.773, 0.9474], ["Tm", 0.2512, 0.036, 0.038], ["Tm", 0.7038, 0.8329, 0.9348], ["O", 0.8647, 0.0874, 0.6739], ["Tm", 0.619, 0.4886, 0.0258], ["O", 0.004, 0.5243, 0.2623], ["N", 0.7996, 0.4698, 0.1081], ["Tm", 0.3042, 0.7218, 0.3949], ["Tm", 0.1159, 0.4501, 0.4048], ["O", 0.3493, 0.1393, 0.7672], ["Al", 0.6957, 0.075, 0.6583], ["Tm", 0.1872, 0.5451, 0.9069], ["O", 0.1994, 0.8851, 0.3935], ["O", 0.4094, 0.546, 0.5951], ["Al", 0.4956, 0.2406, 0.1228], ["Al", 0.3964, 0.6822, 0.6721], ["Tm", 0.3743, 0.549, 0.1638], ["Tm", 0.3773, 0.3107, 0.882], ["N", 0.5292, 0.395, 0.1883], ["N", 0.2528, 0.7246, 0.9709], ["Tm", 0.3065, 0.0252, 0.3154], ["O", 0.0671, 0.2222, 0.7025], ["O", 0.466, 0.3394, 0.7029], ["N", 0.0332, 0.3006, 0.1259], ["Al", 0.1202, 0.2209, 0.5538], ["O", 0.8894, 0.2383, 0.8947], ["O", 0.0064, 0.579, 0.7802], ["O", 0.7281, 0.9179, 0.6003], ["Tm", 0.7223, 0.3282, 0.2196], ["N", 0.6493, 0.1754, 0.54], ["Al", 0.2406, 0.7927, 0.12], ["N", 0.5458, 0.9557, 0.9311], ["O", 0.8348, 0.3332, 0.6745], ["Al", 0.0716, 0.9401, 0.4687], ["N", 0.4219, 0.1849, 0.264], ["O", 0.412, 0.7741, 0.5484], ["O", 0.6796, 0.8732, 0.1167], ["Tm", 0.4481, 0.1843, 0.5908], ["Tm", 0.7324, 0.1279, 0.956], ["Al", 0.4272, 0.3381, 0.3159], ["Al", 0.6522, 0.6309, 0.7563], ["N", 0.3553, 0.9044, 0.1556], ["O", 0.4845, 0.3538, 0.4539], ["N", 0.512, 0.7017, 0.7874], ["Tm", 0.0865, 0.6713, 0.6111], ["O", 0.5279, 0.0155, 0.6804], ["Tm", 0.8209, 0.2654, 0.4881], ["Tm", 0.0044, 0.7048, 0.1665], ["O", 0.5301, 0.6562, 0.0742], ["O", 0.7962, 0.1753, 0.3205], ["Tm", 0.6269, 0.7477, 0.2583], ["Tm", 0.8673, 0.5159, 0.6647], ["N", 0.9866, 0.8299, 0.5522], ["O", 0.3144, 0.929, 0.8477], ["O", 0.247, 0.7055, 0.7272], ["O", 0.5665, 0.3347, 0.931], ["Tm", 0.5912, 0.1214, 0.365], ["Al", 0.9872, 0.1961, 0.0113], ["O", 0.0308, 0.5543, 0.0336], ["O", 0.1017, 0.1084, 0.9376], ["O", 0.6961, 0.6801, 0.429], ["O", 0.8523, 0.7466, 0.2747], ["Tm", 0.8459, 0.5667, 0.3683], ["O", 0.9512, 0.9826, 0.361], ["Al", 0.337, 0.4176, 0.6428], ["Tm", 0.8922, 0.8938, 0.7114], ["N", 0.0691, 0.8925, 0.8081], ["Tm", 0.8829, 0.6001, 0.9234], ["O", 0.1986, 0.6038, 0.4805], ["O", 0.435, 0.0428, 0.4592], ["O", 0.2626, 0.4376, 0.7739], ["Tm", 0.5439, 0.9015, 0.5299], ["Tm", 0.5257, 0.995, 0.1135], ["O", 0.8865, 0.7623, 0.0156], ["N", 0.6413, 0.928, 0.3471], ["Tm", 0.1667, 0.0611, 0.7549], ["N", 0.9629, 0.5403, 0.5141], ["Tm", 0.8214, 0.8456, 0.4438], ["O", 0.2561, 0.3092, 0.5571], ["O", 0.2861, 0.4143, 0.2848], ["O", 0.4713, 0.6383, 0.3264], ["O", 0.7836, 0.7217, 0.781], ["O", 0.0985, 0.8635, 0.1125], ["Tm", 0.0032, 0.1591, 0.2722], ["Al", 0.2059, 0.8096, 0.8377], ["Tm", 0.6461, 0.3494, 0.7575], ["Al", 0.4488, 0.0171, 0.8142], ["O", 0.6705, 0.1656, 0.7858], ["Al", 0.9651, 0.4465, 0.1291], ["N", 0.0263, 0.2695, 0.4319], ["Tm", 0.7936, 0.998, 0.2187], ["O", 0.6702, 0.5311, 0.6374], ["N", 0.3741, 0.1766, 0.0283], ["O", 0.225, 0.6756, 0.2187], ["Tm", 0.2359, 0.2953, 0.1408], ["Al", 0.9162, 0.2169, 0.745], ["O", 0.1782, 0.1094, 0.2021], ["Tm", 0.562, 0.5285, 0.4732], ["N", 0.901, 0.0815, 0.088], ["N", 0.299, 0.4366, 0.0226]]}, "run_times": ["r²SCAN and HSE06 on the channel's crystal in our DFT code (4 atoms): 11 s on 16 vCPUs (Intel Xeon).", "melt, quench and vibrations of the glass with PET-MAD, 6 runs (106 atoms): 1,789 to 2,173 s each on 4 vCPUs (AMD EPYC).", "r²SCAN relaxation of the glass in our DFT code, 6 runs (106 atoms): 152 to 330 s each on 16 vCPUs (AMD EPYC, Intel Xeon).", "levels of the glass in our DFT code, once with HSE06 and twice with dielectric-dependent PBE0, 6 runs (106 atoms): 190 to 588 s each on 16 vCPUs (AMD EPYC, Intel Xeon).", "melt and quench of the insulator on the channel with PET-MAD, 10 runs (291 atoms): 1,271 to 1,626 s each on 16 vCPUs (AMD EPYC).", "r²SCAN relaxation of the stack in our DFT code, 10 runs (381 atoms): 532 to 1,026 s each on 16 vCPUs (AMD EPYC, Intel Xeon)."]}